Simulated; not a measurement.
{"formula": "Y2Sc3", "space_group": "I4/mmm", "property": "altermagnetism and spin splitting", "method": {"name": "r²SCAN", "program": "dft", "known_error": "Its classing of a given order agreed with a second analysis for all 137 antiferromagnets in our tests, so it is as sure as the calculated order and structure."}, "notes": ["The remaining notes are on the crystal's structure and ground state.", "r²SCAN can give a metal moments that are too large, or that the real one lacks, and can choose the wrong order."], "caution": "The crystal's structure or ground state is in some doubt; see the notes after the results.", "structure": {"cell": {"a": 3.519, "c": 23.17}, "sites": [["Y", "4e", 0, 0, 0.1901], ["Sc", "2a", 0, 0, 0], ["Sc", "4e", 0, 0, 0.4123]], "relaxed_in": "r²SCAN", "starting_structure": "a calculated one from the Alexandria database"}, "values": {"is_altermagnet": false, "largest_spin_moment_within_a_sphere_μB": 0.64}, "ground_state": {"method": "r²SCAN", "program": "dft", "energy_above_hull_meV_per_atom": 79, "magnetic_order": "antiferromagnetic"}, "notes_on_the_results": {"notes": ["In the calculated order, spins are parallel out to 3.52 Å, and opposed in all of the Y–Y pairs at 3.73 Å and in all of the Sc2–Sc2 pairs at 4.07 Å. An element's sites are numbered as they come in the structure. The real crystal's pattern can be another.", "It isn't an altermagnet, since an inversion takes one spin's atoms to the other's, which makes the two spins' bands the same at every k-point. None of the orders that were searched is one.", "The remaining notes are on the crystal's structure and ground state.", "Against the structure on which the magnetic orders were first compared, the lowest one's relaxation strains the crystal by up to 1.8% and shifts atoms by up to 0.14 Å."]}}